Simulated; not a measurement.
{"formula": "GaN", "space_group": "F-43m", "property": "relaxed structure and ground state", "method": {"name": "r²SCAN", "program": "dft", "in_general": "The crystal is relaxed with density functional theory in a plane-wave PAW code, using r²SCAN, a meta-GGA functional, with spin. DFT starts from a learned potential's guess (PET-MAD or PET-OMat) where that lies near the starting structure, and from the starting structure too where the guess goes far. A few collinear magnetic orders are tried wherever a moment survives, and the relaxation keeps the starting symmetry unless such an order lowers it. All this is at 0 K, for perfectly ordered crystals, without zero-point energy, spin–orbit coupling, a Hubbard U or long-range dispersion forces."}, "values": {"volume_Å3_per_atom": 11.37, "density_g_per_cm3": 6.11, "formation_energy_eV_per_atom": -0.646, "cohesive_energy_eV_per_atom": 4.46, "band_gap_eV": 2.17, "least_direct_gap_eV": 2.17, "magnetic_order": "none"}, "structure": {"cell": {"a": 4.498}, "sites": [["Ga", "4a", 0, 0, 0], ["N", "4c", 0.25, 0.25, 0.25]], "relaxed_in": "r²SCAN", "starting_structure": "a calculated one from the Open Quantum Materials Database", "before_relaxation": {"space_group": "F-43m", "cell": {"a": 4.516}, "sites": [["Ga", "4a", 0, 0, 0], ["N", "4c", 0.25, 0.25, 0.25]]}}, "notes_on_the_results": {"notes": ["Relaxed GaN: space group F-43m, 2 atoms in the primitive cell, 11.37 Å³ per atom, 6.11 g/cm³", "Neighbours: Ga has 4 N at 1.95 Å [GaN₄ tetrahedron]. N has 4 Ga at 1.95 Å. The shortest Ga–Ga distance is 3.18 Å.", "Formation energy: −0.646 eV per atom, from α-Ga (space group Cmce) and N₂ molecules.", "Magnetism: no moments survive from a start with parallel spins.", "Band gap (r²SCAN): 2.17 eV, direct, at Γ."]}, "run_times": {"this_calculation": ["r²SCAN single point, 2 runs (2 atoms): 1 s (12×12×12 k-mesh) and 2 s (7×7×7 k-mesh, spin-polarised) on 4 vCPUs (Intel Xeon).", "r²SCAN relaxation (2 atoms, 7×7×7 k-mesh, 2 steps): 1 s on 4 vCPUs (Intel Xeon).", "r²SCAN single point with band energies, 2 runs (2 atoms, 7×7×7 k-mesh): 1 s (bands at 96 k-points) and 1 s (bands at 2 k-points) on 4 vCPUs (Intel Xeon).", "Together these used 24 vCPU-seconds."]}}